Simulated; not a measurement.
{"formula": "YScS3", "space_group": "Pnma", "property": "band gap under pressure", "method": {"name": "r²SCAN, from cells of slightly less and more volume with the shape and atoms relaxed, at 0 K", "program": "dft", "known_error": "In our tests of r²SCAN on nine mostly stiff crystals without moments, the gap's dE/d ln V was on average 1.0 eV from the measured one and its dE/dP 7 meV per GPa, though a soft crystal's error per GPa can be many times that."}, "notes": ["The remaining notes are on the crystal's structure and ground state.", "The gap in r²SCAN is typically 20 to 30% too narrow, by our tests."], "caution": "Some of these results are doubtful; see the notes after them.", "structure": {"cell": {"a": 7.006, "b": 9.522, "c": 6.385}, "sites": [["Y", "4c", 0.0998, 0.25, 0.4601], ["Sc", "4a", 0, 0, 0], ["S", "4c", 0.4518, 0.25, 0.6435], ["S", "8d", 0.1849, 0.5708, 0.6768]], "relaxed_in": "r²SCAN", "starting_structure": "a calculated one from the Materials Project"}, "values": {"gap_slope_with_pressure_meV_per_GPa": -25.5, "gap_slope_with_log_volume_eV": 2.0, "least_direct_gap_slope_with_log_volume_eV": null, "hydrostatic_bulk_modulus_GPa": 78.6}, "ground_state": {"method": "r²SCAN", "program": "dft", "energy_above_hull_meV_per_atom": 11, "band_gap_eV": 2.14, "magnetic_order": "none"}, "notes_on_the_results": {"notes": ["With 2% less and more volume (steps of 0.02 in ln V), and the shape and atoms relaxed, the pressure changes by +1.63 and −1.51 GPa, which is a bulk modulus of 78.6 GPa. Each 1% of volume changes a by 0.15%, b by 0.44% and c by 0.40%.", "The r²SCAN gap changes by −43 meV when squeezed and by +37 meV when stretched, so dE/d ln V is 2.00 eV and dE/dP is −25.5 meV per GPa.", "The least direct gap changes by −24 meV when squeezed and by +16 meV when stretched. Those make no single slope. The squeezed side alone gives a dE/d ln V of 1.22 eV and the stretched side 0.79, and neither counts as a result."]}, "run_times": {"this_property": ["r²SCAN relaxation in a fixed cell, 8 runs (20 atoms, 96 k-points): from 11 s (1 step) to 21 s (4 steps) on 16 vCPUs (AMD EPYC), summing to 2.2 min.", "r²SCAN single point with band energies, 3 runs (20 atoms, 24 k-points, bands at 52 k-points): 10 to 12 s each on 16 vCPUs (AMD EPYC), summing to 33 s.", "Together these used 44 vCPU-minutes."]}}